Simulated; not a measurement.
{"subject": "A step of wet etching: the Si–C bond of SiF₃–CH=CH₂, attacked in water by HF, with 3 further water molecules", "context": "The cluster is a free molecule that stands for one site of a low-k film, as made or after a plasma, with no lattice to hold it. The etchant is met in dilute HF. Clusters and etchants are crossed systematically, so this needn't be a workable etch, and one step's rate isn't a film's etch rate.", "cluster_smiles": "C=[CH:2][Si:1](F)(F)F", "etchant_smiles": "[FH:3]", "numbered_atoms": "1 is the centre, 2 leaves it, and 3 or an atom like it attacks. Protons on N, O, S and halogens are free to move, so the names are of the starting forms.", "total_charge": 0, "method": {"search": "A learned potential (OrbMol-v2), with a correction for the solvent that we fitted to DFT, searched at random for the complexes, intermediates and saddles, with protons passing directly or by way of the other molecules. It kept only paths on which the named etchant breaks the named bond, though a water may bind the centre too, and which leave the cluster's other bonds whole. So an attack by another of the molecules, on another bond or on a capping group may be faster. Most of that search ran on a quicker network that we taught to copy the potential, which then refined the lowest. All structures are closed shells, so no path by way of radicals, or of the solid's own electrons and holes, was searched.", "structures_and_vibrations": "B3LYP-D4 in PySCF, in a C-PCM continuum of water with SMD's radii (but at least 2 Å for metals), then converged the lowest candidates, followed each saddle downhill to both its ends by relaxations in short steps, and gave the vibrations, by differences of its forces. Its basis is def2-SVP on H to F, and def2-TZVP on heavier atoms without the main groups' f functions, with diffuse functions on N, chalcogens and halogens. Every structure, vibration and energy here is from DFT or beyond. ", "energies": "Final energies are single points by PySCF, in the def2-TZVPD basis with density fitting, in SMD's continuum of water at 25 °C, with SMD18's radii for Br and I and at least 2 Å for each metal. Elements past Kr have def2's scalar-relativistic core potentials, and there is no other relativity, no spin–orbit coupling and no counterpoise correction. The second continuum is C-PCM, with 1.2 times the van der Waals radii (1.32 Å for H, and at least 2.4 Å for metals) and no surface tensions. The values in a vacuum are on the same structures. There most ions with two or more negative charges don't bind their last electrons, which only the basis holds in. CCSD(T) is a composite estimate of its basis limit in a vacuum, with ωB97M-V's solvation energy added: Hartree–Fock in quadruple zeta, MP2's correlation extrapolated from triple and quadruple zeta (both by PySCF), and Psi4's DLPNO-CCSD(T) less its local MP2 in triple zeta, with its normal cut-offs, but for a tight one on pairs and looser ones on triples. The bases are jun-cc-pV(n+d)Z for H, B to F and Al to Cl, cc-pwCVnZ for the d block, and aug-cc-pwCVnZ less its highest diffuse shell for the heavier p block, with core potentials from Cu on. The d block's outer cores and the heavier p block's d shells are correlated, and other cores are frozen. On 14 small reactions of ours, the local approximation was 0.014 eV (0.6% of their mean size) from canonical CCSD(T) on average, and at most 0.04 eV (3%), and bound every complex a little too weakly.", "charges_and_bond_orders": "Charges, Wiberg's bond orders (both in intrinsic atomic orbitals) and frontier levels are ωB97M-V's in SMD. Atoms are numbered by their lines in that point's own structure, and angles are in degrees.", "free_energies": "A free energy adds to each method's energy the zero-point and thermal terms of a rigid rotor and harmonic oscillator, with Grimme's free-rotor entropy for soft modes, at 1 mol/L. Each state is the lowest arrangement that was found for it, with no symmetry number or entropy of conformers, so values are for one bond. Changes of conformer and of hydrogen bonds, the moves of protons away from an intermediate's centre or within the reactants' and products' complexes, and a metal's uptake of water are all taken to be fast.", "barriers_and_rates": "The barrier is the largest rise in free energy along the path, from the separate reactants, their complex, or any intermediate that is reached before that rise's top. B3LYP-D4, with estimated thermal terms, judges which minima off the path are so reached. But where such a minimum seemed deep enough to raise the barrier, and its way in lay within about 30 kJ/mol of that top, ωB97M-V at 25 °C settles it for all methods. Every method's barrier is along the path that is lowest by ωB97M-V, which needn't be its own lowest. Rates are Eyring's, with no tunnelling or recrossing. The continuum is that of pure water at 25 °C at every temperature, which is a rough stand-in for a hot or concentrated bath, and its own entropy is counted in the energy. Bringing molecules together costs a gas's entropy here, so a barrier from the separate reactants probably grows too fast with temperature, by roughly 15 kJ/mol in 100 K, and these rates give no reliable activation energy."}, "known_errors": "These calculations missed their check against measurements, in every method. On 31 measured rates of molecules in water, ωB97M-V's barriers are 13 kJ/mol (17%) off on average, which is over a hundredfold in rate. It orders 49 of 53 clearly different pairs of molecules' rates rightly, but its differences are about as far off as the measured ones are large. Against 19 etch rates of Si, Ge and their compounds, each taken as one site's barrier, it's 27 kJ/mol (30%) off, and orders only 16 of 21 clear pairs rightly, so it doesn't predict selectivities. Its 22 activation energies are 30 kJ/mol (51%) too low on average. No molecule tested an oxidation, fluoride's attack on Si, or any bond of Si or Ge but Si–O, and nothing tested HfO₂, ZrO₂, a low-k film or any III–V compound but AlN. In our own tests, three new searches in place of the one, with an earlier and less thorough way of following them up, moved 102 barriers by 4 kJ/mol (6%) on average, 13 of them by over 10, and by at most 26. Converging and vibrating the structures again in a triple-zeta basis on every atom moved 21 smaller cases' barriers by 1.2 kJ/mol (1.4%) on average, and by at most 4. The forces leave out the grid's response. Adding it, on a finer grid, moved 34 structures' free energies by 0.3 kJ/mol on average (0.4% of a typical barrier), and by at most 3.", "separate_reactants": {"about": "The zero of every level is the cluster alone at 1 mol/L, and the etchant together with its waters at 1 mol/L, each in the continuum.", "cluster": {"centre": "Si3", "centre's_charge": 2.03, "centre's_neighbours": [{"atoms": "Si3–C2", "group": "CH(C), which leaves", "length_ang": 1.812, "bond_order": 0.82, "charge": -0.67}, {"atoms": "Si3–F4", "group": "F", "length_ang": 1.598, "bond_order": 0.66, "charge": -0.57, "hydrogen_bonds_accepted": 0, "angle_from_the_leaving_atom": 113}, {"atoms": "Si3–F5", "group": "F", "length_ang": 1.595, "bond_order": 0.66, "charge": -0.57, "hydrogen_bonds_accepted": 0, "angle_from_the_leaving_atom": 112}, {"atoms": "Si3–F6", "group": "F", "length_ang": 1.598, "bond_order": 0.66, "charge": -0.57, "hydrogen_bonds_accepted": 0, "angle_from_the_leaving_atom": 114}], "highest_filled_eV": -10.8, "lowest_empty_eV": 0.924}, "etchant_with_its_waters": {"molecules": "HF + 3 H₂O", "highest_filled_eV": -11.694}}, "mechanism": "associative: the centre takes a new group, and the bond breaks afterwards", "lowest_path_found": [{"point": "the reactants' complex", "molecules": "SiC₂H₃F₃ + HF + 3 H₂O", "free_energy_at_25_C_kJ_per_mol": {"ωB97M-V": 32.4, "PBE0-D3(BJ)": 35.6, "r²SCAN-D4": 31.6, "LC-ωPBE-D3(BJ)": 35.8, "CCSD(T)": 36.8, "ωB97M-V in C-PCM": 34.5}, "energy_without_thermal_terms_by_ωB97M-V_kJ_per_mol": -16.8, "centre": "Si3", "centre's_charge": 1.98, "centre's_neighbours": [{"atoms": "Si3–C2", "group": "CH(C), which leaves", "length_ang": 1.823, "bond_order": 0.82, "charge": -0.64}, {"atoms": "Si3–F4", "group": "F", "length_ang": 1.6, "bond_order": 0.65, "charge": -0.57, "hydrogen_bonds_accepted": 0, "angle_from_the_leaving_atom": 118}, {"atoms": "Si3–F5", "group": "F", "length_ang": 1.6, "bond_order": 0.65, "charge": -0.57, "hydrogen_bonds_accepted": 0, "angle_from_the_leaving_atom": 117}, {"atoms": "Si3–F6", "group": "F", "length_ang": 1.613, "bond_order": 0.62, "charge": -0.59, "hydrogen_bonds_accepted": 0, "angle_from_the_leaving_atom": 107}]}, {"point": "saddle 1", "what": "Between the two ends of its descents, Si3–F7 forms and H14 moves from F7 to O10.", "unstable_mode_per_cm": "179i", "that_mode_mostly_changes": ["Si3–F7", "O10–H14", "F7–H14"], "free_energy_at_25_C_kJ_per_mol": {"ωB97M-V": 32.1, "PBE0-D3(BJ)": 35.1, "r²SCAN-D4": 28.6, "LC-ωPBE-D3(BJ)": 34.5, "CCSD(T)": 39.1, "ωB97M-V in C-PCM": 40.5}, "energy_without_thermal_terms_by_ωB97M-V_kJ_per_mol": -11.8, "note": "By ωB97M-V, with the thermal terms, it lies under a neighbouring minimum, and so is no barrier from that side.", "centre": "Si3", "centre's_charge": 1.97, "centre's_neighbours": [{"atoms": "Si3–C2", "group": "CH(C), which leaves", "length_ang": 1.829, "bond_order": 0.82, "charge": -0.64}, {"atoms": "Si3–F4", "group": "F", "length_ang": 1.611, "bond_order": 0.63, "charge": -0.57, "hydrogen_bonds_accepted": 1, "angle_from_the_leaving_atom": 120}, {"atoms": "Si3–F5", "group": "F", "length_ang": 1.625, "bond_order": 0.6, "charge": -0.6, "hydrogen_bonds_accepted": 0, "angle_from_the_leaving_atom": 105}, {"atoms": "Si3–F6", "group": "F", "length_ang": 1.602, "bond_order": 0.65, "charge": -0.57, "hydrogen_bonds_accepted": 0, "angle_from_the_leaving_atom": 119}, {"atoms": "Si3–F7", "group": "F", "length_ang": 2.373, "bond_order": 0.15, "charge": -0.61, "hydrogen_bonds_accepted": 1, "angle_from_the_leaving_atom": 81}], "other_changing_bonds": [{"atoms": "F7–H14", "length_ang": 1.146, "bond_order": 0.4}, {"atoms": "O10–H14", "length_ang": 1.203, "bond_order": 0.42}], "other_imaginary_modes_counted_as_real_per_cm": ["34i"]}, {"point": "intermediate 1", "what": "an adduct", "molecules": "SiC₂H₃F₄⁻ + H₃O⁺ + 2 H₂O", "free_energy_at_25_C_kJ_per_mol": {"ωB97M-V": 13.0, "PBE0-D3(BJ)": 16.1, "r²SCAN-D4": 9.6, "LC-ωPBE-D3(BJ)": 15.1, "CCSD(T)": 20.9, "ωB97M-V in C-PCM": 29.4}, "energy_without_thermal_terms_by_ωB97M-V_kJ_per_mol": -46.0, "centre": "Si3", "centre's_charge": 1.94, "centre's_neighbours": [{"atoms": "Si3–C2", "group": "CH(C), which leaves", "length_ang": 1.862, "bond_order": 0.76, "charge": -0.63}, {"atoms": "Si3–F4", "group": "F", "length_ang": 1.639, "bond_order": 0.6, "charge": -0.6, "hydrogen_bonds_accepted": 0, "angle_from_the_leaving_atom": 121}, {"atoms": "Si3–F5", "group": "F", "length_ang": 1.655, "bond_order": 0.58, "charge": -0.59, "hydrogen_bonds_accepted": 1, "angle_from_the_leaving_atom": 122}, {"atoms": "Si3–F6", "group": "F", "length_ang": 1.688, "bond_order": 0.52, "charge": -0.65, "hydrogen_bonds_accepted": 0, "angle_from_the_leaving_atom": 96}, {"atoms": "Si3–F7", "group": "F", "length_ang": 1.764, "bond_order": 0.44, "charge": -0.61, "hydrogen_bonds_accepted": 1, "angle_from_the_leaving_atom": 90}]}, {"point": "saddle 2", "what": "Between the two ends of its descents, Si3–C2 breaks, H16 moves from O8 to O10 and H19 moves from O10 to C2.", "unstable_mode_per_cm": "553i", "that_mode_mostly_changes": ["O10–H19", "C2–H19"], "free_energy_at_25_C_kJ_per_mol": {"ωB97M-V": 106.6, "PBE0-D3(BJ)": 102.9, "r²SCAN-D4": 86.1, "LC-ωPBE-D3(BJ)": 108.2, "CCSD(T)": 119.2, "ωB97M-V in C-PCM": 114.8}, "energy_without_thermal_terms_by_ωB97M-V_kJ_per_mol": 57.6, "centre": "Si3", "centre's_charge": 2.02, "centre's_neighbours": [{"atoms": "Si3–C2", "group": "CH₂(C), which leaves", "length_ang": 1.968, "bond_order": 0.52, "charge": -0.66}, {"atoms": "Si3–F4", "group": "F", "length_ang": 1.628, "bond_order": 0.62, "charge": -0.59, "hydrogen_bonds_accepted": 0, "angle_from_the_leaving_atom": 122}, {"atoms": "Si3–F5", "group": "F", "length_ang": 1.628, "bond_order": 0.62, "charge": -0.59, "hydrogen_bonds_accepted": 0, "angle_from_the_leaving_atom": 122}, {"atoms": "Si3–F6", "group": "F", "length_ang": 1.669, "bond_order": 0.54, "charge": -0.63, "hydrogen_bonds_accepted": 0, "angle_from_the_leaving_atom": 91}, {"atoms": "Si3–F7", "group": "F", "length_ang": 1.697, "bond_order": 0.51, "charge": -0.6, "hydrogen_bonds_accepted": 1, "angle_from_the_leaving_atom": 86}], "other_changing_bonds": [{"atoms": "C2–H19", "length_ang": 1.251, "bond_order": 0.55}, {"atoms": "O10–H19", "length_ang": 1.443, "bond_order": 0.23}]}, {"point": "the products' complex", "molecules": "SiH₂OF₄ + C₂H₄ + 2 H₂O", "free_energy_at_25_C_kJ_per_mol": {"ωB97M-V": -78.4, "PBE0-D3(BJ)": -67.4, "r²SCAN-D4": -82.4, "LC-ωPBE-D3(BJ)": -76.1, "CCSD(T)": -78.4, "ωB97M-V in C-PCM": -74.5}, "energy_without_thermal_terms_by_ωB97M-V_kJ_per_mol": -121.8, "centre": "Si3", "centre's_charge": 2.08, "centre's_neighbours": [{"atoms": "Si3–C2", "group": "CH₂(C), which leaves", "length_ang": 4.099, "bond_order": 0, "charge": -0.35}, {"atoms": "Si3–F4", "group": "F", "length_ang": 1.67, "bond_order": 0.54, "charge": -0.64, "hydrogen_bonds_accepted": 0}, {"atoms": "Si3–F5", "group": "F", "length_ang": 1.669, "bond_order": 0.54, "charge": -0.64, "hydrogen_bonds_accepted": 0}, {"atoms": "Si3–F6", "group": "F", "length_ang": 1.625, "bond_order": 0.61, "charge": -0.59, "hydrogen_bonds_accepted": 0}, {"atoms": "Si3–F7", "group": "F", "length_ang": 1.625, "bond_order": 0.61, "charge": -0.59, "hydrogen_bonds_accepted": 0}, {"atoms": "Si3–O10", "group": "OH₂", "length_ang": 1.714, "bond_order": 0.57, "charge": -0.73, "hydrogen_bonds_accepted": 0}], "imaginary_modes_counted_as_real_per_cm": ["44i"]}], "barrier": {"at_25_C_kJ_per_mol": {"ωB97M-V": 106.6, "PBE0-D3(BJ)": 102.9, "r²SCAN-D4": 86.1, "LC-ωPBE-D3(BJ)": 108.2, "CCSD(T)": 119.2, "ωB97M-V in C-PCM": 114.8}, "range_over_the_methods_kJ_per_mol": 33.1, "that_range_as_percent_of_ωB97M-V's_barrier": 31, "by_ωB97M-V_it_runs": "from the separate reactants to saddle 2", "its_parts_by_ωB97M-V_kJ_per_mol": {"energy_in_a_vacuum": 95.4, "the_continuum": -37.8, "zero_point_energy": -1.1, "thermal_enthalpy": 0.2, "minus_T_times_entropy": 49.9}, "the_same_rise_by_the_structures'_B3LYP-D4_kJ_per_mol": 111.3}, "rates": [{"celsius": 25, "barrier_by_ωB97M-V_kJ_per_mol": 106.6, "log10_of_the_rate_per_second_with_1_mol_per_L_of_etchant": {"ωB97M-V": -5.9, "PBE0-D3(BJ)": -5.2, "r²SCAN-D4": -2.3, "LC-ωPBE-D3(BJ)": -6.2, "CCSD(T)": -8.1, "ωB97M-V in C-PCM": -7.3}, "log10_of_the_dilute_rate_constant_from_the_separate_reactants_by_ωB97M-V_L_per_mol_s": -5.9}, {"celsius": 80, "barrier_by_ωB97M-V_kJ_per_mol": 116.3, "log10_of_the_rate_per_second_with_1_mol_per_L_of_etchant": {"ωB97M-V": -4.3, "PBE0-D3(BJ)": -3.8, "r²SCAN-D4": -1.3, "LC-ωPBE-D3(BJ)": -4.6, "CCSD(T)": -6.2, "ωB97M-V in C-PCM": -5.5}}], "net_reaction": {"about": "That bond's reaction with the neutral reagent, between separate molecules in the continuum with no explicit water, each at 1 mol/L but for water, which is pure. Against eight measured equilibria, ωB97M-V's net reactions are 28 kJ/mol (109%) too favourable for the four in which HF replaces a borate's OH, and 6 (47%) off on average for the rest. Against the NBS tables (Wagman et al., J. Phys. Chem. Ref. Data 11, Suppl. 2, 1982), ωB97M-V in SMD hydrates a lone HF 14 kJ/mol (43%) too weakly, and a water 4 kJ/mol (16%) too strongly, which by itself makes the side with HF too high.", "smiles": "C=C[Si](F)(F)F + F >> C=C + F[Si](F)(F)F", "free_energy_at_25_C_kJ_per_mol": {"ωB97M-V": -103.2, "PBE0-D3(BJ)": -96.5, "r²SCAN-D4": -109.7, "LC-ωPBE-D3(BJ)": -96.7, "CCSD(T)": -108.6, "ωB97M-V in C-PCM": -107.8}, "energy_without_thermal_terms_by_ωB97M-V_kJ_per_mol": -100.1}, "other_saddles_or_held_points": {"about": "These are the structures' own B3LYP-D4 energies, with no thermal terms, above the reactants' complex. None is on the paths above.", "list": [{"between": ["the reactants' complex", "an adduct"], "is_a_saddle": true, "energy_kJ_per_mol": 39.2, "changing_bonds_ang": ["Si–F 2.34", "Si–O 2.02", "F–H 1.07", "O–H 1.30"]}, {"between": ["the products' complex", "an adduct"], "is_a_saddle": true, "energy_kJ_per_mol": 86.8, "changing_bonds_ang": ["C–Si 2.05", "C–H 1.33", "O–H 1.32"]}]}, "starts_in_the_search": 7639, "series": ["SiF₃ bound to an organic group, in which what changes is the group that leaves", "SiF₃–CH=CH₂ with each etchant"], "structures_ang": {"the separate cluster": ["C 0.295 0.194 1.524", "C 0.648 0.297 0.231", "Si -0.436 -0.240 -1.118", "F -0.798 0.928 -2.147", "F -1.829 -0.811 -0.591", "F 0.199 -1.391 -2.027", "H 0.965 0.523 2.325", "H -0.670 -0.221 1.835", "H 1.626 0.720 -0.031"], "the reactants' complex": ["C -1.117 2.168 1.170", "C -0.495 1.313 0.341", "Si 0.732 1.898 -0.875", "F 2.274 1.557 -0.617", "F 0.411 1.653 -2.423", "F 0.745 3.509 -0.793", "F -0.853 -2.621 1.521", "O -1.414 -2.094 -1.171", "O 1.338 -1.601 1.356", "O 0.964 -0.758 -1.156", "H -0.922 3.245 1.159", "H -1.854 1.814 1.899", "H -0.731 0.248 0.398", "H 1.330 -1.248 0.423", "H -2.174 -1.498 -1.260", "H -1.379 -2.317 -0.218", "H 1.413 -0.823 1.932", "H 0.070 -2.185 1.495", "H 0.108 -1.235 -1.306", "H 1.554 -1.026 -1.876"], "saddle 1": ["C 2.251 0.696 0.738", "C 0.947 0.777 1.053", "Si 0.133 -0.459 2.129", "F -0.550 -1.764 1.479", "F 1.356 -1.198 2.902", "F -0.720 0.046 3.387", "F -1.801 0.455 1.101", "O 0.104 1.584 -2.365", "O -1.056 -2.435 -1.334", "O -1.821 0.121 -1.223", "H 2.898 -0.104 1.111", "H 2.722 1.438 0.082", "H 0.350 1.597 0.646", "H -1.815 0.308 -0.035", "H 0.830 1.713 -1.734", "H -0.177 2.482 -2.605", "H -0.713 -2.512 -0.427", "H -0.290 -2.606 -1.905", "H -1.536 -0.828 -1.356", "H -1.113 0.688 -1.644"], "intermediate 1": ["C -2.300 -1.466 -0.265", "C -1.549 -0.561 -0.915", "Si -1.373 1.231 -0.442", "F -1.933 2.429 -1.409", "F -0.511 1.719 0.884", "F -2.784 1.297 0.483", "F 0.142 1.327 -1.340", "O 2.189 0.099 -0.353", "O 1.171 -2.162 0.264", "O 2.117 1.387 1.847", "H -2.338 -2.516 -0.581", "H -2.902 -1.198 0.609", "H -0.965 -0.910 -1.777", "H 1.451 0.571 -0.840", "H 1.821 -0.839 -0.127", "H 2.270 0.607 0.542", "H 0.212 -2.031 0.152", "H 1.400 -2.879 -0.350", "H 1.205 1.716 1.731", "H 2.676 2.180 1.887"], "saddle 2": ["C -2.745 -0.029 0.309", "C -1.390 -0.156 0.415", "Si -0.614 -1.390 -0.906", "F 0.775 -1.058 -1.687", "F -1.266 -2.854 -1.195", "F -1.514 -0.700 -2.131", "F 0.272 -2.036 0.388", "O 2.396 1.654 0.069", "O 2.519 -0.736 1.385", "O -0.087 1.845 -0.814", "H -3.233 0.072 -0.665", "H -3.395 -0.027 1.191", "H -0.980 -0.246 1.426", "H 1.730 -1.243 1.109", "H 2.470 0.790 0.551", "H 0.864 1.805 -0.483", "H 2.433 -0.640 2.346", "H 3.033 1.594 -0.659", "H -0.788 0.721 -0.242", "H -0.479 2.635 -0.406"], "the products' complex": ["C -2.802 -3.053 0.134", "C -3.209 -2.368 1.206", "Si -0.067 0.011 0.078", "F -0.476 0.988 1.368", "F 0.433 -0.891 -1.235", "F -1.505 0.291 -0.625", "F 0.094 -1.274 1.060", "O 2.978 0.728 -2.042", "O 1.854 3.080 1.180", "O 1.265 1.052 -0.210", "H -3.483 -3.702 -0.427", "H -1.770 -2.995 -0.228", "H -4.241 -2.426 1.568", "H 1.160 3.760 1.154", "H 2.581 0.759 -2.929", "H -2.527 -1.720 1.766", "H 1.482 1.889 0.364", "H 2.648 3.515 0.828", "H 1.951 0.912 -0.977", "H 3.634 1.445 -2.033"]}, "run_times": ["search by a learned potential (OrbMol-v2) plus a model of solvation, 2 runs (11 to 20 atoms): 238 to 1,192 s each on 16 vCPUs (AMD EPYC).", "convergence of saddles, with the descents to their ends, by B3LYP-D4 in C-PCM water, in PySCF, 4 runs (20 atoms): 399 to 516 s each on 8 vCPUs (AMD EPYC).", "relaxation of the lowest candidates by B3LYP-D4 in C-PCM water, in PySCF, 4 runs (20 atoms): 177 to 407 s each on 8 vCPUs (AMD EPYC, Intel Xeon).", "vibrations by B3LYP-D4 in C-PCM water, in PySCF, 6 runs (20 atoms): 343 to 517 s each on 16 vCPUs (AMD EPYC, Intel Xeon).", "def2-TZVPD single points in PySCF, in four functionals in SMD water, and in ωB97M-V also in C-PCM and a vacuum, 12 runs (2 to 20 atoms): 11 to 574 s each on 4 vCPUs (AMD EPYC, Intel Xeon).", "search by a learned potential (OrbMol-v2) plus a model of solvation, 4 runs (2 to 9 atoms): 11 to 37 s each on 4 vCPUs (AMD EPYC, Intel Xeon).", "relaxation of the lowest candidates by B3LYP-D4 in C-PCM water, in PySCF, 5 runs (2 to 11 atoms): 12 to 117 s each on 4 vCPUs (AMD EPYC, Intel Xeon).", "vibrations by B3LYP-D4 in C-PCM water, in PySCF, 5 runs (2 to 11 atoms): 7 to 128 s each on 4 vCPUs (AMD EPYC)."]}